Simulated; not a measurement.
{"material": "amorphous Sr₀.₈Mg₀.₂O₁ on 4H-SiC", "family": "amorphous insulators on GaN and silicon carbide", "design": {"channel": "4H-SiC", "host": "Sr", "guest": "Mg", "share": 0.2, "nitrogen": 0}, "what": "one periodic stack of amorphous Sr₀.₈Mg₀.₂O₁ and 4H-SiC(0001), with two interfaces", "formula": "Mg10Sr40C120H24O62Si120", "method": "Quenched from the melt with the learned potential PET-MAD, and partly relaxed in r²SCAN with the channel's inner planes held. The barriers use this stack's line-up, HSE06 edges for the channel, and dielectric-dependent PBE0 edges for the vibrating glass. The channel is two mirrored halves, whose backs are capped with hydrogen and face each other across a gap.", "check_against_measurements": {"summary": "Barriers for holes were compared with 18 photoemission values from three groups, mostly of simple oxides on GaN. A change of insulator within one group's values was 0.63 eV off, against 1.03 eV for predicting no change, but among the metal oxides alone it was hardly better than predicting no change. Barriers for electrons failed the same check (1.6 eV off, no better than no change), and oxynitrides, the interface's own dipole and the other properties are unchecked.", "properties": {"barrier for holes": {"bar": "missed, with an error in a change of 0.63 eV, where 0.5 was allowed and predicting no change gives 1.03", "least_change_taken_as_resolved": "0.65 eV"}}, "failed": {"barrier for electrons": "an error in a change of 1.63 eV, against a bar of 0.50 and 1.60 for predicting no change"}}, "known_limit": "Against 12 measured cases on GaN and SiC, ten of this method's conduction edges were within about 0.8 eV, as often high as low. MgO's was about 3 eV too low, and that of an oxide of Al and Ti 1.5 eV too high. So a change in the barrier for electrons between insulators was no better than predicting none.", "caveats": ["By our own rule, a cell is partly crystallised if its cations' strongest Bragg peak is over half a perfect crystal's. Glassy ones have 0.15 to 0.4 of it, and some lie between.", "The hybrid's gaps of these glasses can miss those of real films by about 2 eV either way. Silica's is 9.9 eV against a measured 8.9 (Afanas'ev and Stesmans, 2000), and MgO's barriers on GaN are 2.3 eV for holes and 0.1 for electrons, against a measured 1.2 and 2.8 (Supardan and colleagues, 2019)."], "quench_ps": 13.8, "partly_crystallised": false, "strongest_bragg_peak_of_the_cations": 0.296, "barriers_ev": {"electrons": -0.556, "holes": 2.002}, "r2scan_gap_at_one_k_point_ev": 1.336, "largest_force_left_ev_angstrom": 0.157, "structure_from_learned_potential": {"lattice_angstrom": [[9.228, 5.328, 0.0], [-9.228, 5.328, 0.0], [0.0, 0.0, 51.937]], "sites_fractional": [["Si", 0.996, 0.498, 0.5288], ["Si", 0.1708, 0.8338, 0.5289], ["Si", 0.0111, 0.0073, 0.5296], ["Si", 0.1624, 0.339, 0.5278], ["Si", 0.3311, 0.6653, 0.5192], ["Si", 0.3384, 0.1712, 0.5276], ["Si", 0.4979, 0.5009, 0.5294], ["Si", 0.6681, 0.8336, 0.5287], ["Si", 0.4994, 0.0041, 0.5281], ["Si", 0.6675, 0.3355, 0.5269], ["Si", 0.8338, 0.6689, 0.5296], ["Si", 0.8331, 0.1647, 0.5285], ["C", 0.1637, 0.6651, 0.5152], ["C", 0.3334, 0.0004, 0.5155], ["C", 0.1707, 0.1738, 0.5159], ["C", 0.3335, 0.4997, 0.5147], ["C", 0.5001, 0.8353, 0.5159], ["C", 0.5017, 0.338, 0.5152], ["C", 0.6659, 0.6669, 0.5165], ["C", 0.8365, 0.9993, 0.5166], ["C", 0.6666, 0.1657, 0.5154], ["C", 0.8345, 0.504, 0.5157], ["C", 0.0035, 0.8351, 0.517], ["C", 0.9956, 0.3331, 0.5153], ["Si", 0.1648, 0.6662, 0.4785], ["Si", 0.3331, 0.0004, 0.4794], ["Si", 0.1668, 0.1675, 0.4796], ["Si", 0.3335, 0.4986, 0.4783], ["Si", 0.5011, 0.8347, 0.4786], ["Si", 0.5004, 0.3346, 0.4793], ["Si", 0.6672, 0.6664, 0.4799], ["Si", 0.8346, 0.9998, 0.48], ["Si", 0.6666, 0.1667, 0.4793], ["Si", 0.8334, 0.5008, 0.4796], ["Si", 0.0005, 0.8339, 0.4802], ["Si", 0.9983, 0.3326, 0.4794], ["C", 0.1667, 0.5, 0.4672], ["C", 0.3333, 0.8333, 0.4672], ["C", 0.1667, 1.0, 0.4672], ["C", 0.3333, 0.3333, 0.4672], ["C", 0.5, 0.6667, 0.4672], ["C", 0.5, 0.1667, 0.4672], ["C", 0.6667, 0.5, 0.4672], ["C", 0.8333, 0.8333, 0.4672], ["C", 0.6667, 1.0, 0.4672], ["C", 0.8333, 0.3333, 0.4672], ["C", 0.0, 0.6667, 0.4672], ["C", 0.0, 0.1667, 0.4672], ["Si", 0.1667, 0.5, 0.4307], ["Si", 0.3333, 0.8333, 0.4307], ["Si", 0.1667, 1.0, 0.4307], ["Si", 0.3333, 0.3333, 0.4307], ["Si", 0.5, 0.6667, 0.4307], ["Si", 0.5, 0.1667, 0.4307], ["Si", 0.6667, 0.5, 0.4307], ["Si", 0.8333, 0.8333, 0.4307], ["Si", 0.6667, 1.0, 0.4307], ["Si", 0.8333, 0.3333, 0.4307], ["Si", 0.0, 0.6667, 0.4307], ["Si", 0.0, 0.1667, 0.4307], ["C", 0.1667, 0.6667, 0.4185], ["C", 0.3333, 0.0, 0.4185], ["C", 0.1667, 0.1667, 0.4185], ["C", 0.3333, 0.5, 0.4185], ["C", 0.5, 0.8333, 0.4185], ["C", 0.5, 0.3333, 0.4185], ["C", 0.6667, 0.6667, 0.4185], ["C", 0.8333, 0.0, 0.4185], ["C", 0.6667, 0.1667, 0.4185], ["C", 0.8333, 0.5, 0.4185], ["C", 0.0, 0.8333, 0.4185], ["C", 0.0, 0.3333, 0.4185], ["Si", 0.1667, 0.6667, 0.3822], ["Si", 0.3333, 0.0, 0.3822], ["Si", 0.1667, 0.1667, 0.3822], ["Si", 0.3333, 0.5, 0.3822], ["Si", 0.5, 0.8333, 0.3822], ["Si", 0.5, 0.3333, 0.3822], ["Si", 0.6667, 0.6667, 0.3822], ["Si", 0.8333, 0.0, 0.3822], ["Si", 0.6667, 0.1667, 0.3822], ["Si", 0.8333, 0.5, 0.3822], ["Si", 0.0, 0.8333, 0.3822], ["Si", 0.0, 0.3333, 0.3822], ["C", 1.0, 0.5, 0.3702], ["C", 0.1667, 0.8333, 0.3702], ["C", 0.0, 0.0, 0.3702], ["C", 0.1667, 0.3333, 0.3702], ["C", 0.3333, 0.6667, 0.3702], ["C", 0.3333, 0.1667, 0.3702], ["C", 0.5, 0.5, 0.3702], ["C", 0.6667, 0.8333, 0.3702], ["C", 0.5, 1.0, 0.3702], ["C", 0.6667, 0.3333, 0.3702], ["C", 0.8333, 0.6667, 0.3702], ["C", 0.8333, 0.1667, 0.3702], ["Si", 1.0, 0.5, 0.3337], ["Si", 0.1667, 0.8333, 0.3337], ["Si", 0.0, 0.0, 0.3337], ["Si", 0.1667, 0.3333, 0.3337], ["Si", 0.3333, 0.6667, 0.3337], ["Si", 0.3333, 0.1667, 0.3337], ["Si", 0.5, 0.5, 0.3337], ["Si", 0.6667, 0.8333, 0.3337], ["Si", 0.5, 1.0, 0.3337], ["Si", 0.6667, 0.3333, 0.3337], ["Si", 0.8333, 0.6667, 0.3337], ["Si", 0.8333, 0.1667, 0.3337], ["C", 0.1667, 0.6667, 0.3216], ["C", 0.3333, 0.0, 0.3216], ["C", 0.1667, 0.1667, 0.3216], ["C", 0.3333, 0.5, 0.3216], ["C", 0.5, 0.8333, 0.3216], ["C", 0.5, 0.3333, 0.3216], ["C", 0.6667, 0.6667, 0.3216], ["C", 0.8333, 0.0, 0.3216], ["C", 0.6667, 0.1667, 0.3216], ["C", 0.8333, 0.5, 0.3216], ["C", 0.0, 0.8333, 0.3216], ["C", 0.0, 0.3333, 0.3216], ["H", 0.1667, 0.6667, 0.301], ["H", 0.3333, 0.0, 0.301], ["H", 0.1667, 0.1667, 0.301], ["H", 0.3333, 0.5, 0.301], ["H", 0.5, 0.8333, 0.301], ["H", 0.5, 0.3333, 0.301], ["H", 0.6667, 0.6667, 0.301], ["H", 0.8333, 0.0, 0.301], ["H", 0.6667, 0.1667, 0.301], ["H", 0.8333, 0.5, 0.301], ["H", 0.0, 0.8333, 0.301], ["H", 0.0, 0.3333, 0.301], ["Si", 0.9961, 0.503, 0.999], ["Si", 0.1705, 0.8367, 0.9982], ["Si", 0.0002, 0.0001, 0.9996], ["Si", 0.1649, 0.34, 0.9999], ["Si", 0.336, 0.6747, 0.9999], ["Si", 0.3315, 0.1711, 0.9979], ["Si", 0.4975, 0.5006, 0.0098], ["Si", 0.6607, 0.8298, 0.9986], ["Si", 0.5012, 0.0027, 0.0002], ["Si", 0.6663, 0.3402, 0.9985], ["Si", 0.8345, 0.6688, 0.9989], ["Si", 0.8337, 0.1658, 0.998], ["C", 0.1663, 0.6684, 0.0119], ["C", 0.3335, 0.0055, 0.0114], ["C", 0.1663, 0.1716, 0.0115], ["C", 0.3318, 0.5043, 0.0127], ["C", 0.5009, 0.8358, 0.0127], ["C", 0.4978, 0.3327, 0.0125], ["C", 0.6668, 0.6673, 0.0126], ["C", 0.8305, 0.9974, 0.0112], ["C", 0.6688, 0.1725, 0.0111], ["C", 0.8313, 0.5026, 0.0119], ["C", 0.0013, 0.8341, 0.0115], ["C", 0.9977, 0.3353, 0.0116], ["Si", 0.1665, 0.6676, 0.048], ["Si", 0.3326, 0.0007, 0.0478], ["Si", 0.1661, 0.1669, 0.0479], ["Si", 0.3317, 0.5007, 0.0495], ["Si", 0.5003, 0.8344, 0.0485], ["Si", 0.4997, 0.3314, 0.0492], ["Si", 0.6683, 0.6682, 0.0493], ["Si", 0.8325, 0.9998, 0.0477], ["Si", 0.6679, 0.1681, 0.0477], ["Si", 0.8336, 0.5004, 0.0481], ["Si", 0.0008, 0.8332, 0.0479], ["Si", 0.9988, 0.333, 0.0479], ["C", 0.1667, 0.5, 0.0605], ["C", 0.3333, 0.8333, 0.0605], ["C", 0.1667, 1.0, 0.0605], ["C", 0.3333, 0.3333, 0.0605], ["C", 0.5, 0.6667, 0.0605], ["C", 0.5, 0.1667, 0.0605], ["C", 0.6667, 0.5, 0.0605], ["C", 0.8333, 0.8333, 0.0605], ["C", 0.6667, 1.0, 0.0605], ["C", 0.8333, 0.3333, 0.0605], ["C", 0.0, 0.6667, 0.0605], ["C", 0.0, 0.1667, 0.0605], ["Si", 0.1667, 0.5, 0.097], ["Si", 0.3333, 0.8333, 0.097], ["Si", 0.1667, 1.0, 0.097], ["Si", 0.3333, 0.3333, 0.097], ["Si", 0.5, 0.6667, 0.097], ["Si", 0.5, 0.1667, 0.097], ["Si", 0.6667, 0.5, 0.097], ["Si", 0.8333, 0.8333, 0.097], ["Si", 0.6667, 1.0, 0.097], ["Si", 0.8333, 0.3333, 0.097], ["Si", 0.0, 0.6667, 0.097], ["Si", 0.0, 0.1667, 0.097], ["C", 0.1667, 0.6667, 0.1091], ["C", 0.3333, 0.0, 0.1091], ["C", 0.1667, 0.1667, 0.1091], ["C", 0.3333, 0.5, 0.1091], ["C", 0.5, 0.8333, 0.1091], ["C", 0.5, 0.3333, 0.1091], ["C", 0.6667, 0.6667, 0.1091], ["C", 0.8333, 0.0, 0.1091], ["C", 0.6667, 0.1667, 0.1091], ["C", 0.8333, 0.5, 0.1091], ["C", 0.0, 0.8333, 0.1091], ["C", 0.0, 0.3333, 0.1091], ["Si", 0.1667, 0.6667, 0.1454], ["Si", 0.3333, 0.0, 0.1454], ["Si", 0.1667, 0.1667, 0.1454], ["Si", 0.3333, 0.5, 0.1454], ["Si", 0.5, 0.8333, 0.1454], ["Si", 0.5, 0.3333, 0.1454], ["Si", 0.6667, 0.6667, 0.1454], ["Si", 0.8333, 0.0, 0.1454], ["Si", 0.6667, 0.1667, 0.1454], ["Si", 0.8333, 0.5, 0.1454], ["Si", 0.0, 0.8333, 0.1454], ["Si", 0.0, 0.3333, 0.1454], ["C", 1.0, 0.5, 0.1575], ["C", 0.1667, 0.8333, 0.1575], ["C", 0.0, 0.0, 0.1575], ["C", 0.1667, 0.3333, 0.1575], ["C", 0.3333, 0.6667, 0.1575], ["C", 0.3333, 0.1667, 0.1575], ["C", 0.5, 0.5, 0.1575], ["C", 0.6667, 0.8333, 0.1575], ["C", 0.5, 1.0, 0.1575], ["C", 0.6667, 0.3333, 0.1575], ["C", 0.8333, 0.6667, 0.1575], ["C", 0.8333, 0.1667, 0.1575], ["Si", 1.0, 0.5, 0.1939], ["Si", 0.1667, 0.8333, 0.1939], ["Si", 0.0, 0.0, 0.1939], ["Si", 0.1667, 0.3333, 0.1939], ["Si", 0.3333, 0.6667, 0.1939], ["Si", 0.3333, 0.1667, 0.1939], ["Si", 0.5, 0.5, 0.1939], ["Si", 0.6667, 0.8333, 0.1939], ["Si", 0.5, 1.0, 0.1939], ["Si", 0.6667, 0.3333, 0.1939], ["Si", 0.8333, 0.6667, 0.1939], ["Si", 0.8333, 0.1667, 0.1939], ["C", 0.1667, 0.6667, 0.2061], ["C", 0.3333, 0.0, 0.2061], ["C", 0.1667, 0.1667, 0.2061], ["C", 0.3333, 0.5, 0.2061], ["C", 0.5, 0.8333, 0.2061], ["C", 0.5, 0.3333, 0.2061], ["C", 0.6667, 0.6667, 0.2061], ["C", 0.8333, 0.0, 0.2061], ["C", 0.6667, 0.1667, 0.2061], ["C", 0.8333, 0.5, 0.2061], ["C", 0.0, 0.8333, 0.2061], ["C", 0.0, 0.3333, 0.2061], ["H", 0.1667, 0.6667, 0.2267], ["H", 0.3333, 0.0, 0.2267], ["H", 0.1667, 0.1667, 0.2267], ["H", 0.3333, 0.5, 0.2267], ["H", 0.5, 0.8333, 0.2267], ["H", 0.5, 0.3333, 0.2267], ["H", 0.6667, 0.6667, 0.2267], ["H", 0.8333, 0.0, 0.2267], ["H", 0.6667, 0.1667, 0.2267], ["H", 0.8333, 0.5, 0.2267], ["H", 0.0, 0.8333, 0.2267], ["H", 0.0, 0.3333, 0.2267], ["O", 0.299, 0.0952, 0.874], ["O", 0.1568, 0.913, 0.7708], ["O", 0.0016, 0.5087, 0.5596], ["Sr", 0.6407, 0.6846, 0.881], ["Sr", 0.8553, 0.3526, 0.6514], ["O", 0.1454, 0.1951, 0.9174], ["O", 0.6492, 0.353, 0.9677], ["Sr", 0.4264, 0.7606, 0.5783], ["O", 0.7017, 0.0963, 0.662], ["O", 0.4821, 0.6514, 0.8009], ["O", 0.4461, 0.9932, 0.9188], ["O", 0.0179, 0.3827, 0.6868], ["Sr", 0.1694, 0.99, 0.725], ["O", 0.4426, 0.1234, 0.7298], ["O", 0.1834, 0.8379, 0.9671], ["O", 0.0968, 0.2436, 0.6221], ["Sr", 0.6176, 0.7957, 0.76], ["O", 0.6512, 0.8305, 0.5598], ["O", 0.4781, 0.4979, 0.5604], ["Sr", 0.2583, 0.2756, 0.5853], ["O", 0.8345, 0.1566, 0.9669], ["Sr", 0.3838, 0.1267, 0.7759], ["Sr", 0.37, 0.1781, 0.9167], ["O", 0.3263, 0.3362, 0.6815], ["O", 0.4131, 0.6649, 0.6579], ["Sr", 0.9303, 0.3791, 0.7769], ["Mg", 0.8358, 0.7774, 0.7074], ["O", 0.1911, 0.3227, 0.8569], ["O", 0.7203, 0.6813, 0.6194], ["Mg", 0.2499, 0.0309, 0.8386], ["Sr", 0.8422, 0.8764, 0.5867], ["Sr", 0.3065, 0.4358, 0.777], ["Sr", 0.52, 0.3513, 0.7116], ["O", 0.8225, 0.6691, 0.968], ["Sr", 0.6328, 0.462, 0.5892], ["Sr", 0.0119, 0.0358, 0.7771], ["Sr", 0.5018, 0.6917, 0.7022], ["O", 0.2523, 0.8517, 0.8369], ["Mg", 0.1568, 0.1885, 0.9537], ["O", 0.6601, 0.5723, 0.8439], ["O", 0.3389, 0.6743, 0.9688], ["Sr", 0.2322, 0.536, 0.8339], ["Sr", 0.0486, 0.0466, 0.8797], ["O", 0.401, 0.6723, 0.8682], ["Sr", 0.3188, 0.8354, 0.8839], ["O", 0.798, 0.2403, 0.7378], ["Sr", 0.5357, 0.4928, 0.6506], ["Sr", 0.0093, 0.6696, 0.5907], ["O", 0.8307, 0.6726, 0.5612], ["Sr", 0.6381, 0.8675, 0.643], ["O", 0.334, 0.1955, 0.9669], ["O", 0.1265, 0.8944, 0.6267], ["O", 0.5096, 0.9724, 0.7749], ["Mg", 0.3534, 0.8442, 0.947], ["Sr", 0.2245, 0.7304, 0.7558], ["O", 0.9927, 0.5086, 0.9679], ["O", 0.8641, 0.8299, 0.9055], ["Sr", 0.5436, 0.1417, 0.638], ["Sr", 0.2521, 0.7703, 0.6471], ["Mg", 0.6681, 0.1723, 0.575], ["O", 0.4175, 0.2736, 0.6218], ["O", 0.4408, 0.904, 0.6158], ["Sr", 0.034, 0.7604, 0.8086], ["O", 0.1613, 0.368, 0.558], ["O", 0.7521, 0.8124, 0.6774], ["O", 0.9075, 0.9118, 0.7364], ["Sr", 0.9828, 0.3347, 0.5914], ["Sr", 0.9972, 0.7061, 0.9368], ["O", 0.4924, 0.4589, 0.9072], ["Sr", 0.312, 0.0052, 0.5901], ["O", 0.0744, 0.2804, 0.7978], ["Sr", 0.895, 0.4906, 0.7115], ["O", 0.3239, 0.575, 0.7382], ["O", 0.0522, 0.9949, 0.8304], ["O", 0.2324, 0.2223, 0.7487], ["Sr", 0.579, 0.5387, 0.9509], ["Mg", 0.1413, 0.2051, 0.8255], ["Sr", 0.4362, 0.8445, 0.8132], ["O", 0.7293, 0.2712, 0.6082], ["O", 0.6463, 0.7974, 0.9681], ["Mg", 0.5872, 0.0713, 0.7406], ["O", 0.5018, 0.9938, 0.9696], ["Mg", 0.6558, 0.6556, 0.8125], ["O", 0.8274, 0.1604, 0.5598], ["Sr", 0.1763, 0.3525, 0.7168], ["Sr", 0.8283, 0.9543, 0.9402], ["O", 0.162, 0.6118, 0.7956], ["Sr", 0.4456, 0.3491, 0.8549], ["Sr", 0.8049, 0.0813, 0.7018], ["O", 0.012, 0.7676, 0.6959], ["O", 0.5902, 0.9124, 0.7223], ["O", 0.669, 0.3307, 0.5576], ["Sr", 0.8984, 0.7269, 0.6538], ["O", 0.1876, 0.8198, 0.5599], ["O", 0.177, 0.3638, 0.9685], ["Sr", 0.1951, 0.1326, 0.6468], ["O", 0.3528, 0.1725, 0.5583], ["O", 0.9515, 0.5885, 0.7543], ["Mg", 0.164, 0.5297, 0.9522], ["O", 0.035, 0.0212, 0.5605], ["Sr", 0.6587, 0.1751, 0.9427], ["Mg", 0.8508, 0.6996, 0.7545], ["O", 0.0709, 0.5544, 0.6267], ["O", 0.8038, 0.7551, 0.7871], ["O", 0.6828, 0.6133, 0.7284], ["O", 0.013, 0.0068, 0.9686], ["O", 0.1979, 0.65, 0.9214], ["O", 0.3341, 0.2153, 0.8164], ["Sr", 0.1905, 0.4391, 0.6527], ["O", 0.5009, 0.9999, 0.5597], ["Sr", 0.2598, 0.4528, 0.8981], ["O", 0.708, 0.4427, 0.6724]]}, "structure_after_r2scan": {"lattice_angstrom": [[9.228, 5.328, 0.0], [-9.228, 5.328, 0.0], [0.0, 0.0, 51.937]], "sites_fractional": [["Si", 0.9976, 0.496, 0.5285], ["Si", 0.1667, 0.8317, 0.5285], ["Si", 0.0049, 0.0014, 0.5294], ["Si", 0.1635, 0.3365, 0.5286], ["Si", 0.3299, 0.6641, 0.5179], ["Si", 0.3392, 0.17, 0.5287], ["Si", 0.4987, 0.5033, 0.529], ["Si", 0.6685, 0.8326, 0.5282], ["Si", 0.4965, 0.9985, 0.5278], ["Si", 0.6689, 0.3335, 0.5273], ["Si", 0.8312, 0.6646, 0.5293], ["Si", 0.8333, 0.163, 0.528], ["C", 0.1633, 0.6647, 0.515], ["C", 0.3318, 0.9992, 0.5159], ["C", 0.1697, 0.1701, 0.5168], ["C", 0.3318, 0.4981, 0.5148], ["C", 0.4996, 0.8326, 0.5155], ["C", 0.5021, 0.3372, 0.5161], ["C", 0.6663, 0.6664, 0.5161], ["C", 0.8354, 0.9981, 0.5161], ["C", 0.6652, 0.1631, 0.5156], ["C", 0.8346, 0.5011, 0.5158], ["C", 0.0001, 0.8321, 0.5168], ["C", 0.9975, 0.3315, 0.5155], ["Si", 0.1646, 0.6662, 0.4782], ["Si", 0.3328, 0.0006, 0.4796], ["Si", 0.1667, 0.1669, 0.4801], ["Si", 0.333, 0.4982, 0.4782], ["Si", 0.5011, 0.8342, 0.4783], ["Si", 0.5008, 0.3344, 0.4797], ["Si", 0.6675, 0.6664, 0.4798], ["Si", 0.8345, 0.9994, 0.4798], ["Si", 0.6662, 0.1663, 0.4795], ["Si", 0.8333, 0.5001, 0.4797], ["Si", 0.9998, 0.8334, 0.4801], ["Si", 0.9987, 0.3322, 0.4795], ["C", 0.1667, 0.5, 0.4672], ["C", 0.3333, 0.8333, 0.4672], ["C", 0.1667, 1.0, 0.4672], ["C", 0.3333, 0.3333, 0.4672], ["C", 0.5, 0.6667, 0.4672], ["C", 0.5, 0.1667, 0.4672], ["C", 0.6667, 0.5, 0.4672], ["C", 0.8333, 0.8333, 0.4672], ["C", 0.6667, 1.0, 0.4672], ["C", 0.8333, 0.3333, 0.4672], ["C", 0.0, 0.6667, 0.4672], ["C", 0.0, 0.1667, 0.4672], ["Si", 0.1667, 0.5, 0.4307], ["Si", 0.3333, 0.8333, 0.4307], ["Si", 0.1667, 1.0, 0.4307], ["Si", 0.3333, 0.3333, 0.4307], ["Si", 0.5, 0.6667, 0.4307], ["Si", 0.5, 0.1667, 0.4307], ["Si", 0.6667, 0.5, 0.4307], ["Si", 0.8333, 0.8333, 0.4307], ["Si", 0.6667, 1.0, 0.4307], ["Si", 0.8333, 0.3333, 0.4307], ["Si", 0.0, 0.6667, 0.4307], ["Si", 0.0, 0.1667, 0.4307], ["C", 0.1667, 0.6667, 0.4185], ["C", 0.3333, 0.0, 0.4185], ["C", 0.1667, 0.1667, 0.4185], ["C", 0.3333, 0.5, 0.4185], ["C", 0.5, 0.8333, 0.4185], ["C", 0.5, 0.3333, 0.4185], ["C", 0.6667, 0.6667, 0.4185], ["C", 0.8333, 0.0, 0.4185], ["C", 0.6667, 0.1667, 0.4185], ["C", 0.8333, 0.5, 0.4185], ["C", 0.0, 0.8333, 0.4185], ["C", 0.0, 0.3333, 0.4185], ["Si", 0.1667, 0.6667, 0.3822], ["Si", 0.3333, 0.0, 0.3822], ["Si", 0.1667, 0.1667, 0.3822], ["Si", 0.3333, 0.5, 0.3822], ["Si", 0.5, 0.8333, 0.3822], ["Si", 0.5, 0.3333, 0.3822], ["Si", 0.6667, 0.6667, 0.3822], ["Si", 0.8333, 0.0, 0.3822], ["Si", 0.6667, 0.1667, 0.3822], ["Si", 0.8333, 0.5, 0.3822], ["Si", 0.0, 0.8333, 0.3822], ["Si", 0.0, 0.3333, 0.3822], ["C", 1.0, 0.5, 0.3702], ["C", 0.1667, 0.8333, 0.3702], ["C", 0.0, 0.0, 0.3702], ["C", 0.1667, 0.3333, 0.3702], ["C", 0.3333, 0.6667, 0.3702], ["C", 0.3333, 0.1667, 0.3702], ["C", 0.5, 0.5, 0.3702], ["C", 0.6667, 0.8333, 0.3702], ["C", 0.5, 1.0, 0.3702], ["C", 0.6667, 0.3333, 0.3702], ["C", 0.8333, 0.6667, 0.3702], ["C", 0.8333, 0.1667, 0.3702], ["Si", 1.0, 0.5, 0.3337], ["Si", 0.1667, 0.8333, 0.3337], ["Si", 0.0, 0.0, 0.3337], ["Si", 0.1667, 0.3333, 0.3337], ["Si", 0.3333, 0.6667, 0.3337], ["Si", 0.3333, 0.1667, 0.3337], ["Si", 0.5, 0.5, 0.3337], ["Si", 0.6667, 0.8333, 0.3337], ["Si", 0.5, 1.0, 0.3337], ["Si", 0.6667, 0.3333, 0.3337], ["Si", 0.8333, 0.6667, 0.3337], ["Si", 0.8333, 0.1667, 0.3337], ["C", 0.1667, 0.6667, 0.3216], ["C", 0.3333, 0.0, 0.3216], ["C", 0.1667, 0.1667, 0.3216], ["C", 0.3333, 0.5, 0.3216], ["C", 0.5, 0.8333, 0.3216], ["C", 0.5, 0.3333, 0.3216], ["C", 0.6667, 0.6667, 0.3216], ["C", 0.8333, 0.0, 0.3216], ["C", 0.6667, 0.1667, 0.3216], ["C", 0.8333, 0.5, 0.3216], ["C", 0.0, 0.8333, 0.3216], ["C", 0.0, 0.3333, 0.3216], ["H", 0.1667, 0.6667, 0.301], ["H", 0.3333, 0.0, 0.301], ["H", 0.1667, 0.1667, 0.301], ["H", 0.3333, 0.5, 0.301], ["H", 0.5, 0.8333, 0.301], ["H", 0.5, 0.3333, 0.301], ["H", 0.6667, 0.6667, 0.301], ["H", 0.8333, 0.0, 0.301], ["H", 0.6667, 0.1667, 0.301], ["H", 0.8333, 0.5, 0.301], ["H", 0.0, 0.8333, 0.301], ["H", 0.0, 0.3333, 0.301], ["Si", 0.9972, 0.5015, 0.9989], ["Si", 0.1707, 0.8356, 0.9979], ["Si", 0.0009, 0.9987, 0.9999], ["Si", 0.166, 0.3382, 0.9999], ["Si", 0.3353, 0.673, 0.9999], ["Si", 0.3326, 0.1706, 0.9981], ["Si", 0.4988, 0.5011, 0.0098], ["Si", 0.6592, 0.8278, 0.9989], ["Si", 0.5025, 0.0039, 0.0007], ["Si", 0.6688, 0.3377, 0.9987], ["Si", 0.8342, 0.6677, 0.9989], ["Si", 0.8354, 0.1634, 0.9981], ["C", 0.1663, 0.6676, 0.0117], ["C", 0.3337, 0.0045, 0.0112], ["C", 0.167, 0.1704, 0.0115], ["C", 0.3325, 0.5035, 0.0125], ["C", 0.5, 0.8353, 0.0126], ["C", 0.4996, 0.3332, 0.0121], ["C", 0.6677, 0.6671, 0.0128], ["C", 0.8309, 0.9955, 0.0112], ["C", 0.6708, 0.1713, 0.0113], ["C", 0.8327, 0.5019, 0.0117], ["C", 0.002, 0.8328, 0.0113], ["C", 0.9988, 0.3343, 0.0113], ["Si", 0.1664, 0.6675, 0.0479], ["Si", 0.3322, 0.0003, 0.0477], ["Si", 0.1661, 0.1666, 0.048], ["Si", 0.3318, 0.5006, 0.0495], ["Si", 0.5, 0.8342, 0.0484], ["Si", 0.5, 0.3318, 0.0492], ["Si", 0.6684, 0.668, 0.0494], ["Si", 0.8323, 0.9993, 0.0477], ["Si", 0.6686, 0.168, 0.0478], ["Si", 0.8339, 0.5002, 0.048], ["Si", 0.0009, 0.8326, 0.0478], ["Si", 0.9989, 0.3327, 0.0478], ["C", 0.1667, 0.5, 0.0605], ["C", 0.3333, 0.8333, 0.0605], ["C", 0.1667, 1.0, 0.0605], ["C", 0.3333, 0.3333, 0.0605], ["C", 0.5, 0.6667, 0.0605], ["C", 0.5, 0.1667, 0.0605], ["C", 0.6667, 0.5, 0.0605], ["C", 0.8333, 0.8333, 0.0605], ["C", 0.6667, 1.0, 0.0605], ["C", 0.8333, 0.3333, 0.0605], ["C", 0.0, 0.6667, 0.0605], ["C", 0.0, 0.1667, 0.0605], ["Si", 0.1667, 0.5, 0.097], ["Si", 0.3333, 0.8333, 0.097], ["Si", 0.1667, 1.0, 0.097], ["Si", 0.3333, 0.3333, 0.097], ["Si", 0.5, 0.6667, 0.097], ["Si", 0.5, 0.1667, 0.097], ["Si", 0.6667, 0.5, 0.097], ["Si", 0.8333, 0.8333, 0.097], ["Si", 0.6667, 1.0, 0.097], ["Si", 0.8333, 0.3333, 0.097], ["Si", 0.0, 0.6667, 0.097], ["Si", 0.0, 0.1667, 0.097], ["C", 0.1667, 0.6667, 0.1091], ["C", 0.3333, 0.0, 0.1091], ["C", 0.1667, 0.1667, 0.1091], ["C", 0.3333, 0.5, 0.1091], ["C", 0.5, 0.8333, 0.1091], ["C", 0.5, 0.3333, 0.1091], ["C", 0.6667, 0.6667, 0.1091], ["C", 0.8333, 0.0, 0.1091], ["C", 0.6667, 0.1667, 0.1091], ["C", 0.8333, 0.5, 0.1091], ["C", 0.0, 0.8333, 0.1091], ["C", 0.0, 0.3333, 0.1091], ["Si", 0.1667, 0.6667, 0.1454], ["Si", 0.3333, 0.0, 0.1454], ["Si", 0.1667, 0.1667, 0.1454], ["Si", 0.3333, 0.5, 0.1454], ["Si", 0.5, 0.8333, 0.1454], ["Si", 0.5, 0.3333, 0.1454], ["Si", 0.6667, 0.6667, 0.1454], ["Si", 0.8333, 0.0, 0.1454], ["Si", 0.6667, 0.1667, 0.1454], ["Si", 0.8333, 0.5, 0.1454], ["Si", 0.0, 0.8333, 0.1454], ["Si", 0.0, 0.3333, 0.1454], ["C", 1.0, 0.5, 0.1575], ["C", 0.1667, 0.8333, 0.1575], ["C", 0.0, 0.0, 0.1575], ["C", 0.1667, 0.3333, 0.1575], ["C", 0.3333, 0.6667, 0.1575], ["C", 0.3333, 0.1667, 0.1575], ["C", 0.5, 0.5, 0.1575], ["C", 0.6667, 0.8333, 0.1575], ["C", 0.5, 1.0, 0.1575], ["C", 0.6667, 0.3333, 0.1575], ["C", 0.8333, 0.6667, 0.1575], ["C", 0.8333, 0.1667, 0.1575], ["Si", 1.0, 0.5, 0.1939], ["Si", 0.1667, 0.8333, 0.1939], ["Si", 0.0, 0.0, 0.1939], ["Si", 0.1667, 0.3333, 0.1939], ["Si", 0.3333, 0.6667, 0.1939], ["Si", 0.3333, 0.1667, 0.1939], ["Si", 0.5, 0.5, 0.1939], ["Si", 0.6667, 0.8333, 0.1939], ["Si", 0.5, 1.0, 0.1939], ["Si", 0.6667, 0.3333, 0.1939], ["Si", 0.8333, 0.6667, 0.1939], ["Si", 0.8333, 0.1667, 0.1939], ["C", 0.1667, 0.6667, 0.2061], ["C", 0.3333, 0.0, 0.2061], ["C", 0.1667, 0.1667, 0.2061], ["C", 0.3333, 0.5, 0.2061], ["C", 0.5, 0.8333, 0.2061], ["C", 0.5, 0.3333, 0.2061], ["C", 0.6667, 0.6667, 0.2061], ["C", 0.8333, 0.0, 0.2061], ["C", 0.6667, 0.1667, 0.2061], ["C", 0.8333, 0.5, 0.2061], ["C", 0.0, 0.8333, 0.2061], ["C", 0.0, 0.3333, 0.2061], ["H", 0.1667, 0.6667, 0.2267], ["H", 0.3333, 0.0, 0.2267], ["H", 0.1667, 0.1667, 0.2267], ["H", 0.3333, 0.5, 0.2267], ["H", 0.5, 0.8333, 0.2267], ["H", 0.5, 0.3333, 0.2267], ["H", 0.6667, 0.6667, 0.2267], ["H", 0.8333, 0.0, 0.2267], ["H", 0.6667, 0.1667, 0.2267], ["H", 0.8333, 0.5, 0.2267], ["H", 0.0, 0.8333, 0.2267], ["H", 0.0, 0.3333, 0.2267], ["O", 0.2963, 0.0546, 0.8753], ["O", 0.1573, 0.8556, 0.7721], ["O", 0.0092, 0.5037, 0.5594], ["Sr", 0.6469, 0.6508, 0.8818], ["Sr", 0.8347, 0.293, 0.6498], ["O", 0.1443, 0.175, 0.917], ["O", 0.6541, 0.3461, 0.9676], ["Sr", 0.4166, 0.7223, 0.5756], ["O", 0.6712, 0.0351, 0.6613], ["O", 0.4833, 0.6131, 0.8019], ["O", 0.4525, 0.9718, 0.9189], ["O", 0.9864, 0.3107, 0.687], ["Sr", 0.1678, 0.9305, 0.7264], ["O", 0.4569, 0.0821, 0.7341], ["O", 0.1845, 0.8355, 0.9664], ["O", 0.0573, 0.1978, 0.6238], ["Sr", 0.6333, 0.7574, 0.7619], ["O", 0.6523, 0.8303, 0.5593], ["O", 0.4804, 0.5131, 0.5598], ["Sr", 0.1998, 0.2086, 0.5859], ["O", 0.8386, 0.1503, 0.9669], ["Sr", 0.3882, 0.0618, 0.7792], ["Sr", 0.3635, 0.1465, 0.9192], ["O", 0.2964, 0.2795, 0.6835], ["O", 0.3792, 0.6188, 0.6621], ["Sr", 0.9211, 0.3201, 0.7789], ["Mg", 0.826, 0.729, 0.7082], ["O", 0.2036, 0.2997, 0.8559], ["O", 0.6848, 0.6353, 0.6205], ["Mg", 0.2579, 0.9977, 0.8391], ["Sr", 0.8253, 0.8483, 0.5875], ["Sr", 0.3159, 0.3737, 0.7773], ["Sr", 0.4736, 0.2944, 0.7181], ["O", 0.8187, 0.6667, 0.9678], ["Sr", 0.5909, 0.426, 0.588], ["Sr", 0.0167, 0.981, 0.7788], ["Sr", 0.4777, 0.637, 0.7049], ["O", 0.285, 0.8341, 0.834], ["Mg", 0.1554, 0.183, 0.9538], ["O", 0.6619, 0.5288, 0.8455], ["O", 0.3346, 0.6702, 0.9686], ["Sr", 0.2558, 0.5175, 0.8323], ["Sr", 0.051, 0.014, 0.8804], ["O", 0.4326, 0.6709, 0.866], ["Sr", 0.3259, 0.8085, 0.8847], ["O", 0.8143, 0.1866, 0.7379], ["Sr", 0.5081, 0.4238, 0.6527], ["Sr", 0.9959, 0.6534, 0.5898], ["O", 0.8231, 0.6613, 0.5609], ["Sr", 0.5996, 0.7989, 0.6435], ["O", 0.3367, 0.1968, 0.9669], ["O", 0.0986, 0.853, 0.6248], ["O", 0.5574, 0.9599, 0.781], ["Mg", 0.365, 0.8461, 0.9495], ["Sr", 0.2059, 0.6573, 0.7603], ["O", 0.995, 0.5055, 0.9676], ["O", 0.8699, 0.8041, 0.9061], ["Sr", 0.5184, 0.0866, 0.6379], ["Sr", 0.2215, 0.725, 0.647], ["Mg", 0.6624, 0.1556, 0.5736], ["O", 0.378, 0.215, 0.6229], ["O", 0.4113, 0.8465, 0.6154], ["Sr", 0.0362, 0.7145, 0.8118], ["O", 0.1673, 0.3597, 0.5594], ["O", 0.7292, 0.762, 0.6795], ["O", 0.9075, 0.8539, 0.7387], ["Sr", 0.9749, 0.3254, 0.591], ["Sr", 0.9922, 0.6882, 0.9375], ["O", 0.4907, 0.4259, 0.9075], ["Sr", 0.3147, 0.9843, 0.5896], ["O", 0.0788, 0.2266, 0.7956], ["Sr", 0.8597, 0.4096, 0.712], ["O", 0.2962, 0.5031, 0.7401], ["O", 0.0587, 0.9599, 0.8317], ["O", 0.2437, 0.1726, 0.7476], ["Sr", 0.57, 0.5109, 0.9522], ["Mg", 0.1481, 0.1711, 0.8257], ["Sr", 0.4978, 0.8387, 0.8205], ["O", 0.7009, 0.224, 0.6086], ["O", 0.6389, 0.7913, 0.9685], ["Mg", 0.6043, 0.0315, 0.744], ["O", 0.5059, 0.0024, 0.9699], ["Mg", 0.6538, 0.6052, 0.8136], ["O", 0.8284, 0.157, 0.5592], ["Sr", 0.1305, 0.2794, 0.7202], ["Sr", 0.8271, 0.9298, 0.9411], ["O", 0.1134, 0.5416, 0.7999], ["Sr", 0.4466, 0.3108, 0.8571], ["Sr", 0.7816, 0.0179, 0.6991], ["O", 0.0084, 0.7427, 0.6931], ["O", 0.5821, 0.8593, 0.726], ["O", 0.6759, 0.3268, 0.5583], ["Sr", 0.8686, 0.6656, 0.6535], ["O", 0.1732, 0.814, 0.5595], ["O", 0.1797, 0.3592, 0.9683], ["Sr", 0.1544, 0.0749, 0.6477], ["O", 0.3565, 0.1734, 0.5598], ["O", 0.9444, 0.5294, 0.7525], ["Mg", 0.1636, 0.5191, 0.9517], ["O", 0.0161, 0.0057, 0.5608], ["Sr", 0.6702, 0.1718, 0.9427], ["Mg", 0.8494, 0.6451, 0.7555], ["O", 0.0388, 0.5122, 0.6281], ["O", 0.8078, 0.7016, 0.7892], ["O", 0.672, 0.5631, 0.7308], ["O", 0.0155, 0.0034, 0.9689], ["O", 0.1851, 0.6043, 0.9175], ["O", 0.3416, 0.1821, 0.8167], ["Sr", 0.1689, 0.3906, 0.6553], ["O", 0.4937, 0.9849, 0.5594], ["Sr", 0.2574, 0.4238, 0.898], ["O", 0.6964, 0.3944, 0.6712]]}, "definitions": "The barrier for holes is the channel's valence edge less the insulator's, and that for electrons is the insulator's conduction edge less the channel's. By our own rule, the glass's valence edge passes over one filled level for every 20 anions, which in oxides usually puts it 0.2 to 0.7 eV under the highest, and with nitrogen can put it further. Its conduction edge passes over up to as many empty levels that are spread over fewer than ten atoms.", "run_times": ["r²SCAN and HSE06 on the channel's crystal (8 atoms): 8 s on 16 vCPUs (Intel Xeon).", "melt, quench and vibrations of the glass with PET-MAD, 6 runs (110 atoms): 1,701 to 2,383 s each on 4 vCPUs (AMD EPYC).", "r²SCAN relaxation of the glass in the DFT code, 6 runs (110 atoms): 141 to 866 s each on 16 vCPUs (AMD EPYC, Intel Xeon).", "levels of the glass in the DFT code, once with HSE06 and twice with dielectric-dependent PBE0, 6 runs (110 atoms): 374 to 1,524 s each on 16 vCPUs (AMD EPYC, Intel Xeon).", "melt and quench of the insulator on the channel with PET-MAD, 10 runs (280 atoms): 1,104 to 1,965 s each on 16 vCPUs (AMD EPYC).", "r²SCAN relaxation of the stack in the DFT code, 10 runs (376 atoms): 377 to 716 s each on 16 vCPUs (Intel Xeon)."]}